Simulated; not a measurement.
{"formula": "Y3Mg2TiS8", "space_group": "R-3m", "property": "effective masses", "method": {"name": "r²SCAN without spin–orbit coupling or phonons, as the bare bands' conductivity masses, averaged over each edge's carriers at 300 K", "program": "The DFT code and BoltzTraP2 26.3.1", "known_error": "We have no test on magnets or on bands as narrow as its holes', whose masses depend strongly on the functional, and whose real carriers often hop as small polarons."}, "notes": ["A carrier's mass is the harmonic mean over directions.", "The distance to the next band is the least at one k-point, among the states within 0.1 eV of the edge.", "A density-of-states mass is that of one band with both spins which would hold as many carriers.", "The moments are held in their order, which a real crystal may have lost at 300 K. Another order, even of nearly the same energy, can halve or double a heavy mass.", "Coordinates of k are in the reciprocal axes of the conventional cell.", "The remaining notes are on the crystal's structure and ground state.", "r²SCAN can choose the wrong magnetic order, or give one to a crystal that really has none."], "caution": "Some of these results are doubtful; see the notes after them.", "values": {"electron_mass_mₑ": 1.0, "electron_masses_by_direction_mₑ": {"in the ab plane": 1.2, "along c": 0.79}, "electron_density_of_states_mass_mₑ": 0.99, "effective_density_of_conduction_states_at_300_K_per_cm3": 2.5e+19, "conduction_bottom_at": "Γ", "distance_to_the_next_conduction_band_of_its_spin_eV": 0.0, "distance_to_the_conduction_bottom_of_the_other_spin_eV": 0.4, "hole_mass_mₑ": 6.0, "hole_masses_by_direction_mₑ": {"in the ab plane": 5.6, "along c": 7.2}, "hole_density_of_states_mass_mₑ": 7.4, "effective_density_of_valence_states_at_300_K_per_cm3": 5e+20, "valence_top_at": "near k = (0.25, 0.45, 0.43)", "distance_to_the_next_valence_band_of_its_spin_eV": 1.42, "distance_to_the_valence_top_of_the_other_spin_eV": 1.31}, "structure": {"cell": {"a": 7.798, "c": 18.72}, "sites": [["Y", "9d", 0.5, 0, 0.5], ["Mg", "6c", 0, 0, 0.3752], ["Ti", "3a", 0, 0, 0], ["S", "6c", 0, 0, 0.2456], ["S", "18h", 0.1555, 0.8445, 0.0785]], "relaxed_in": "r²SCAN", "starting_structure": "a calculated one from the Materials Project"}, "ground_state": {"method": "r²SCAN", "program": "dft", "energy_above_hull_meV_per_atom": 47, "magnetic_order": "ferromagnetic", "kind_of_order_is_decided_in_this_method": false}, "notes_on_the_results": {"notes": ["Two bands of one spin meet at the conduction bottom.", "The gap of these bands, 0.45 eV, is well under HSE06's, 2.03, but HSE06 can overstate the gaps of such compounds, so either may be the nearer.", "The real crystal may be a metal, without these band edges.", "The remaining notes are on the crystal's structure and ground state.", "The magnetic order is undecided, since the lowest states are too close to rank with confidence.", "The gap depends on the order: in r²SCAN and on the same k-points, another state, with opposed spins and no net moment, has a gap that is 0.11 eV wider.", "Without a U, the gap in r²SCAN of a compound with moments on an open d shell can be several times too narrow."]}, "run_times": {"this_property": ["r²SCAN single point with band energies, 5 runs (14 atoms, 128 k-points, spin-polarised): from 10 s (bands at 28 k-points) to 37 s (bands at 320 k-points) on 16 vCPUs (AMD EPYC), summing to 1.9 min.", "r²SCAN single point with band energies (14 atoms, 128 k-points, bands at 1 k-point, spin-polarised): 18 s on 4 vCPUs (AMD EPYC).", "BoltzTraP2, band interpolation and Boltzmann transport (14 atoms, 5 bands, 238 irreducible k-points): 5 s on 4 vCPUs (AMD EPYC).", "Together these used 32 vCPU-minutes."]}}